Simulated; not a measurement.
{"formula": "KCaBe2(BO3)2F", "space_group": "P-31c", "property": "relaxed structure and formation energy", "method": {"name": "r²SCAN", "program": "dft", "known_error": "On oxides and halides in our tests, it missed measured formation enthalpies by 0.07 eV per atom and volumes by 1% on average. Its competing phases and elements may have used any of our builds. Put on one zero, their energies agreed within 0.13 meV per atom in nine of ten, but about one magnetic run in fifty ended in another state."}, "notes": ["A learned potential took the relaxation's first steps, and DFT finished it. No distortion of lower symmetry was looked for, except any that an order of spins or orbitals brings, so the crystal may be unstable against one.", "The hull is built from a list of measured and predicted phases of these elements, in the same method. Most of those were relaxed by a learned potential and then loosely by DFT, which in a few left the potential's cell as it was.", "Our list of phases has no other structure of this formula, so none was compared.", "The gap in r²SCAN is typically 20 to 30% too narrow, by our tests."], "values": {"formation_energy_eV_per_atom": -2.966, "energy_above_hull_meV_per_atom": 0, "cohesive_energy_eV_per_atom": 6.11, "band_gap_eV": 5.88, "gap_is_direct": false, "least_direct_gap_eV": 6.07, "density_g_per_cm3": 2.78, "volume_Å3_per_atom": 10.76, "magnetic_order": "none", "dimensions_of_bonding": 3, "is_polar": false, "nearest_neighbours_Å": {"B–O": 1.38, "Be–O": 1.6, "Be–F": 1.7, "Ca–O": 2.38, "K–F": 2.72}, "neighbours": {"K": "3 F at 2.72 Å and 6 O at 2.80 Å [6 more O at 3.58 Å]", "Ca": "6 O at 2.38 Å [CaO₆ octahedron, angles 83 to 97°]", "Be": "3 O at 1.60 Å and 1 F at 1.70 Å [BeO₃F tetrahedron, angles 105 to 113°]", "B": "3 O at 1.38 Å", "O": "1 B at 1.38 Å, 1 Be at 1.60 Å, 1 Ca at 2.38 Å and 1 K at 2.80 Å", "F": "2 Be at 1.70 Å (180° apart) and 3 K at 2.72 Å"}, "shortest_distances_of_other_pairs_Å": {"K–Be": 3.21, "Ca–Be": 3.34, "Be–Be": 3.4, "K–Ca": 3.64}, "lowest_mixture_of_other_formulas": [{"formula": "Ca3Be6(B3O10)(BO3)2F", "space_group": "P6_3/m", "share_of_atoms": 0.477, "formation_energy_eV_per_atom": -3.024}, {"formula": "KBO2", "space_group": "R-3c", "share_of_atoms": 0.308, "formation_energy_eV_per_atom": -2.467, "structure_is_from": "the Materials Project"}, {"formula": "BeO", "space_group": "P6_3mc", "share_of_atoms": 0.123, "formation_energy_eV_per_atom": -2.978, "structure_is_from": "the Materials Project"}, {"formula": "CaF2", "space_group": "Fm-3m", "share_of_atoms": 0.092, "formation_energy_eV_per_atom": -4.245, "structure_is_from": "the Materials Project"}], "energy_above_that_mixture_meV_per_atom": -6}, "measured": ["Measured at an unlisted temperature: a = 4.705 Å and c = 14.554 Å (Huang et al., Chemistry of Materials, 2011; COD 4000836). The relaxed volume is 0.2% larger. In the measured cell, the relaxed fractional coordinates put every atom within 0.01 Å of its measured place.", "Measured: volume 10.73 Å³/atom (293 K, diffraction)."], "structure": {"cell": {"a": 4.709, "c": 14.563}, "sites": [["K", "2a", 0, 0, 0.25], ["Ca", "2b", 0, 0, 0], ["Be", "4f", "1/3", "2/3", 0.1332], ["B", "4f", "1/3", "2/3", 0.6055], ["O", "12i", 0.0223, 0.3984, 0.6044], ["F", "2c", "1/3", "2/3", 0.25]], "relaxed_in": "r²SCAN", "before_relaxation": {"source": "a measured one from the Crystallography Open Database", "space_group": "P-31c", "cell": {"a": 4.705, "c": 14.554}, "sites": [["K", "2a", 0, 0, 0.25], ["Ca", "2b", 0, 0, 0], ["Be", "4f", "1/3", "2/3", 0.1334], ["B", "4f", "1/3", "2/3", 0.6058], ["O", "12i", 0.0222, 0.3978, 0.6044], ["F", "2c", "1/3", "2/3", 0.25]]}}, "notes_on_the_results": {"notes": ["Through its 6 O, Ca shares corners with 6 Be and 6 B. Through its 3 O and 1 F, Be shares corners with 3 Ca, 1 Be (Be–F–Be 180°) and 3 B. Through its 3 O, B shares corners with 3 Ca and 3 Be. That count leaves out K.", "The formation energy is relative to bcc K, fcc Ca, hcp Be, α-rhombohedral B, O₂ molecules and F₂ molecules.", "The relaxed crystal is itself among the listed phases, and the Materials Project or the COD lists a sample in its space group.", "No moments survive from a start with parallel spins.", "The band gap is indirect, from M to Γ. The least direct gap lies at Γ."]}, "run_times": {"relaxation_and_ground_state": ["The learned potential PET-MAD, first guess at the structure, which DFT may not use (26 atoms): 13 s on 4 vCPUs (AMD EPYC).", "r²SCAN single point, 2 runs (26 atoms): 9 s (147 k-points) and 11 s (48 k-points, spin-polarised) on 4 vCPUs (AMD EPYC).", "r²SCAN relaxation (26 atoms, 48 k-points, 5 steps): 9 s on 16 vCPUs (AMD EPYC).", "r²SCAN single point with band energies (26 atoms, 48 k-points, bands at 37 k-points): 8 s on 16 vCPUs (AMD EPYC).", "r²SCAN single point with band energies (26 atoms, 48 k-points, bands at 16 k-points): 12 s on 4 vCPUs (AMD EPYC).", "Together these used 7.5 vCPU-minutes."]}}